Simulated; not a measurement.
{"series": "CH3CNCH*, on the clean faces of conductors", "what_changes": "the face", "about": "These values are gathered from the members' own records, and the series may have further members that aren't given here. A pair of members is compared in the methods that have both. The methods disagree on it if two put it in opposite orders, each by more than any stated margin, and it's otherwise too close to tell if one is within that margin. Signs are counted likewise. A percentage is null where the mean size is within the margin. Agreement between methods doesn't show that they're right.", "quantities": [{"quantity": "the energy of 3 CH4(g) + NH3(g) → CH3CNCH* + 5.5 H2(g), in eV", "methods_and_checks": ["Plane-wave PAW DFT. rev-vdW-DF2 made the structures and vibrations, from starts that learned potentials proposed, and r²SCAN+rVV10, optB88-vdW and RPBE are single points on those structures. optB88-vdW is close kin to rev-vdW-DF2, so their agreement shows little, and RPBE has no dispersion, so it binds large fragments too weakly. A star marks what is adsorbed. Each fragment is alone in its cell on a clean face, where a film that grows is crowded and rough. Energies are electronic, with no zero-point energy unless they say so. Against 9 binding energies of H, O and small molecules on Ru, Rh and Ir, derived from measurements, the mean absolute error was 0.33 eV (29% of the mean size) in rev-vdW-DF2, 0.49 (43%) in r²SCAN+rVV10, 0.33 (29%) in optB88-vdW and 0.29 (25%) in RPBE. In rev-vdW-DF2, all of them were too strong. RPBE's error is mostly that of NH₃ and two alkanes, which it binds too weakly or not at all. In rev-vdW-DF2, 7 differences between them of over 0.2 eV (0.61 on average) were 25% off, and 100% had the right sign. So rev-vdW-DF2 missed our pass mark (0.2 eV and 25%, with differences under 50% off and 85% right in sign). Trends between faces are barely tested. No measured case had a halogen, a precursor or a large ligand, or was on Mo or a compound."], "members": [{"member": "CoSi₂(110)", "rev-vdW-DF2": 3.21, "r²SCAN+rVV10": 3.45, "optB88-vdW": 3.18, "RPBE": 4.48}, {"member": "Ir(111)", "rev-vdW-DF2": 3.08, "r²SCAN+rVV10": 3.41, "optB88-vdW": 3.06, "RPBE": 4.44}, {"member": "IrAl(110)", "rev-vdW-DF2": 3.3, "r²SCAN+rVV10": 3.66, "optB88-vdW": 3.3, "RPBE": 4.45}, {"member": "δ-Ni₂Si(100)", "rev-vdW-DF2": 3.91, "r²SCAN+rVV10": 4.36, "optB88-vdW": 3.84, "RPBE": 5.03}], "agreement": {"margin": 0.05, "all methods but RPBE": {"on_each_member's_sign": {"agree": 4, "disagree": 0}, "on_each_pair's_order": {"agree": 5, "disagree": 0, "too_close_to_tell": 1}}, "all methods": {"on_each_member's_sign": {"agree": 4, "disagree": 0}, "on_each_pair's_order": {"agree": 3, "disagree": 0, "too_close_to_tell": 3}}, "r²SCAN+rVV10 against rev-vdW-DF2": {"on_each_member's_sign": {"agree": 4, "disagree": 0}, "on_each_pair's_order": {"agree": 5, "disagree": 0, "too_close_to_tell": 1}, "mean_difference": 0.345, "mean_absolute_difference_as_percent_of_the_mean_size": 10.2, "mean_absolute_difference_in_changes_between_members_as_percent_of_their_mean_size": 25.6}, "optB88-vdW against rev-vdW-DF2": {"on_each_member's_sign": {"agree": 4, "disagree": 0}, "on_each_pair's_order": {"agree": 6, "disagree": 0}, "mean_difference": -0.03, "mean_absolute_difference_as_percent_of_the_mean_size": 0.9, "mean_absolute_difference_in_changes_between_members_as_percent_of_their_mean_size": 8.5}, "RPBE against rev-vdW-DF2": {"on_each_member's_sign": {"agree": 4, "disagree": 0}, "on_each_pair's_order": {"agree": 3, "disagree": 0, "too_close_to_tell": 3}, "mean_difference": 1.23, "mean_absolute_difference_as_percent_of_the_mean_size": 36.3, "mean_absolute_difference_in_changes_between_members_as_percent_of_their_mean_size": 32.6}}}]}